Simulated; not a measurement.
{"fragment": "HI", "formula": "HI", "covered_by": "hfac*, 2 in the cell, or 1.3 a nm²", "abbreviations": {"hfac": "hexafluoroacetylacetonate, C5HO2F6"}, "face": "Rh(111)", "about": "Part of a network of reactions for the thermal atomic layer deposition of Rh on itself. The slab was cut from the crystal at rev-vdW-DF2's lattice (a = 3.811 Å), and is 6.6 Å thick, with its lowest 50% of atoms held. In rev-vdW-DF2's tests of this slab with Cl, CO and an adatom, a finer k-mesh than the energies' moved an energy of adsorption by up to 0.01 eV (0.6%), a wider cell (where the site was the same) by 0.04 eV (2.1%), and more held layers by 0.06 eV (3.0%), where the percentages are of those energies' mean size. The clean slab has no moment in rev-vdW-DF2, but r²SCAN+rVV10 has a magnetic state that is 3 meV an atom lower, which isn't used.", "method": "Plane-wave PAW DFT in our DFT code. rev-vdW-DF2 made the structures and vibrations, from starts that learned potentials proposed, and r²SCAN+rVV10, optB88-vdW and RPBE are single points on those structures. optB88-vdW is close kin to rev-vdW-DF2, so their agreement shows little. RPBE has no dispersion, so it binds large fragments too weakly, to the slab and to each other. A star marks what is adsorbed. Energies are electronic, with no zero-point energy unless they say so. PET-MAD ran with D3 dispersion. The slab is Rh100, with its lowest 50 atoms held, in a cell of 1.57 nm² by 25 Å, with a dipole correction. Its k-mesh is 2×2 shifted for structures and 3×3 for energies, which are extrapolated from a Gaussian smearing of 0.2 eV. Each energy had a search for lower electronic states. rev-vdW-DF2's also tested for a magnet, and the other methods have spin only where it found one. In a bond or a structure the slab's atoms are marked (s) and the layer's (l), and z is from the slab's highest atom under the layer alone. Atoms count as bonded within 1.22 times the sum of their covalent radii plus 0.1 Å, and hollows of different stacking aren't told apart. Wavenumbers are with the slab held still, so by the reduced mass the stretch of a bond to one of its atoms is too low, by up to about half where that atom is much the lighter. The layer is held still too, so the stretch of a heavy atom's bond to one of its light atoms can be several times too low. The layer's copies are spectators, and whatever the equation names is added to them. Every structure has that same count, which stay whole on the slab but are arranged anew, and its energy is taken against the layer alone, as its own search arranged it, which needn't be the lowest way. What is added can squeeze the spectators into the rest of a small cell, which can cost more than on a wide face at this coverage. Only a metal atom that is added, bare or in a complex, may bond to spectators, and not if one of its ligands is their like. Any other bond to one counts as another species, and so as another step. Whether such a layer would form, or last at a process's temperature, isn't tested here.", "the_layer_alone_in_rev-vdW-DF2": {"copies_by_their_bonds": {"C to 1 Rh (×3); O to 1 Rh; O to 2 Rh": 2}}, "known_errors": ["Against 9 binding energies of H, O and small molecules on Ru, Rh and Ir, derived from measurements, the mean absolute error was 0.33 eV (29% of the mean size) in rev-vdW-DF2, 0.49 (43%) in r²SCAN+rVV10, 0.33 (29%) in optB88-vdW and 0.29 (25%) in RPBE. In rev-vdW-DF2, all of them were too strong. RPBE's error is mostly that of NH₃ and two alkanes, which it binds too weakly or not at all. In rev-vdW-DF2, 7 differences between them of over 0.2 eV (0.61 on average) were 25% off, and 100% had the right sign. So rev-vdW-DF2 missed our pass mark (0.2 eV and 25%, with differences under 50% off and 85% right in sign). Trends between faces are barely tested. No measured case had a halogen, a precursor or a large ligand, or was on Mo or a compound.", "That check is of clean faces. Among spectators only two values were checked, water's binding among O on Ru and CO's barrier to burning among O on Rh (with 0.44 of a layer, against the measured 0.5), and the mean absolute error was 0.18 eV (20% of the mean size) in rev-vdW-DF2, 0.33 (37%) in r²SCAN+rVV10, 0.18 (21%) in optB88-vdW and 0.27 (30%) in RPBE. These are too few for a pass.", "A lower arrangement may exist. A fragment that is no step's reactant has seldom had such a start.", "Of 161 random states and tops on covered faces, a search twice as long from another seed found one lower by over 0.1 eV for 29 (18%), by 1.12 eV at most, and only a higher one for 25. It found one for 1 of the 2 that had none.", "In 14 random cases with no spin in the narrower cells, VASP's r²SCAN+rVV10 gave the saddles' heights over their two ends within 0.008 eV of this program's on average (1.0% of their mean size), and 0.04 eV at worst."], "search": "The learned potential PET-MAD relaxed 73 starts, and then 32 changes to the lowest. Some were set aside, as it broke up (40 starts); it bonded to a spectator (8 starts). Another learned potential relaxed the lowest again. DFT relaxed 4 of the proposed structures.", "reaction": "HI(g) → HI*", "its_energy_eV": {"covered": {"rev-vdW-DF2": -1.0, "r²SCAN+rVV10": -1.15, "optB88-vdW": -1.04, "RPBE": -0.24, "range": "0.91 eV, 106% of their mean size (0.15 eV without RPBE)", "signs": "agree"}}, "in_rev-vdW-DF2": {"bonded": "I to 1 Rh", "bonds_to_the_slab_Å": {"I1–Rh(s)": [2.64]}, "own_bonds_Å": {"I1–H2": 1.66}, "bader_charge_e": 0.29, "bader_charges_e": {"I1": 0.27, "H2": 0.02}, "work_function_eV": {"the_layer_alone": 5.93, "with_it": 5.6}, "wavenumbers_cm-1": "24 31 101 264 469 1971", "to_the_nearest_spectators_Å": ["H2–O(l) 2.26", "I1–F(l) 3.58"], "structure_Å": "I1 0.00 0.00 2.48; H2 -1.32 -1.00 2.62; Rh(s) 0.01 0.27 -0.15; O(l) -2.75 -2.35 1.51; F(l) -3.47 0.86 2.62"}, "notes": ["So that value says nothing of the layer's effect, and isn't given."], "run_times": ["a search for a fragment's layers with the learned potential PET-MAD (184 atoms): 4,902 s on 16 vCPUs (AMD EPYC).", "anneals by molecular dynamics, and relaxations with a learned potential, and not DFT (128 atoms): 99 s on one shared H100.", "relaxations with a learned potential, and not DFT, 2 runs (128 to 130 atoms): 1 to 2 s each on one shared H100.", "rev-vdW-DF2 relaxation of a slab in our DFT code, 9 runs (128 to 130 atoms): 163 to 525 s each on 16 vCPUs (AMD EPYC).", "rev-vdW-DF2 single point on a slab in our DFT code, with a search for lower electronic states, 3 runs (128 atoms): 104 to 2,424 s each on 16 vCPUs (AMD EPYC, Intel Xeon).", "a search for a fragment's poses with the learned potential PET-MAD (102 atoms): 265 s on 16 vCPUs (Intel Xeon).", "a search for a fragment's poses among spectators with the learned potential PET-MAD (130 atoms): 993 s on 16 vCPUs (Intel Xeon).", "r²SCAN+rVV10 single point on a slab in our DFT code, with a search for lower electronic states, 2 runs (128 to 130 atoms): 468 to 762 s each on 16 vCPUs (AMD EPYC, Intel Xeon).", "optB88-vdW single point on a slab in our DFT code, with a search for lower electronic states, 2 runs (128 to 130 atoms): 233 to 548 s each on 16 vCPUs (Intel Xeon).", "RPBE single point on a slab in our DFT code, with a search for lower electronic states, 2 runs (128 to 130 atoms): 91 to 158 s each on 16 vCPUs (AMD EPYC, Intel Xeon).", "a run of our DFT code that needed more memory, 2 runs (130 atoms): 338 to 884 s each on 16 vCPUs (AMD EPYC, Intel Xeon).", "rev-vdW-DF2 single point on a slab in our DFT code, with a search for lower electronic states, 2 runs (130 atoms): 497 to 810 s each on 32 vCPUs (AMD EPYC).", "rev-vdW-DF2 force constants of an adsorbate by finite differences in our DFT code (130 atoms): 397 s on 16 vCPUs (AMD EPYC)."]}